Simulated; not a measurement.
{"formula": "Ca6SnO8", "space_group": "Fm-3m", "property": "point defect", "of": {"defect": "interstitial Ca"}, "method": {"name": "HSE06 supercell at one k-point, with the atoms held where r²SCAN left them after a search in PBEsol, and corrected for its size", "program": "VASP 6.6.1, with our DFT code for the band gap and the permittivities, and pydefect 0.10.1 for the correction", "known_error": "This sort of defect wasn't checked systematically, but donors' levels deeper than 0.1 eV were 0.3 eV from measured ones on average, and anion vacancies' 0.5 eV."}, "notes": ["Charges from +2 to 0 were calculated, in a supercell of 60 atoms whose images lie 9.5 Å apart. There, at one mean-value k-point, away from Γ, VASP relaxed seven defect structures with PBEsol, and then, with r²SCAN, the best at each charge that the defect held. A relaxation stops, often at its first step in the second functional, once it is predicted to gain under 4 meV more in the first or 8 meV in the second, and that gain is counted. One that runs out of steps may have up to 50 meV left. The size correction (after Kumagai and Oba) uses a static permittivity of 11.1.", "VASP then ran HSE06 on three of the defect's structures and on the perfect cell, with the atoms held. Those are the states that were stable in r²SCAN or might become so, and the hybrid hasn't tested any other charge. The valence-band top is the perfect cell's highest level, moved by r²SCAN's step from its k-point to the true top, and the gap of 4.9 eV is HSE06's by our DFT code. These values leave out spin–orbit coupling, which hardly changes the ground state's gap.", "Only its likeliest places were calculated, so a lower one may have been missed. Only the nearest neighbours are listed, so longer bonds may be left out.", "The remaining notes are on the crystal's structure and ground state.", "The gap in r²SCAN is typically 20 to 30% too narrow, by our tests."], "caution": "Some of these results are doubtful; see the notes after them.", "values": {"host_band_gap_eV": 4.9, "stable_charges": [2, 0], "further_charges_may_be_stable": true, "transition_levels": [{"charges": "+2/0", "above_valence_band_eV": 4.33, "below_conduction_band_eV": 0.58}]}, "structure": {"cell": {"a": 9.521}, "sites": [["Ca", "24d", 0, 0.25, 0.25], ["Sn", "4a", 0, 0, 0], ["O", "8c", 0.25, 0.25, 0.25], ["O", "24e", 0.2208, 0, 0]], "relaxed_in": "r²SCAN", "starting_structure": "a calculated one, made by putting other elements into a structure from the Materials Project or the Crystallography Open Database and relaxing it with the learned potential PET-OMat"}, "ground_state": {"method": "r²SCAN", "program": "our DFT code", "energy_above_hull_meV_per_atom": 14, "magnetic_order": "none"}, "notes_on_the_results": {"notes": ["As the Fermi level rises through the gap, the defect's charge goes from +2 to 0. (+2/0) lies 4.33 eV above the valence-band top and 0.58 eV below the conduction-band bottom. It takes more than one electron at once (negative U), and there the charge +1 lies 0.38 eV higher. No negative state was found to be stable in the gap.", "Counting from the valence-band top, the study from r²SCAN's energies, in the same gap, has (+2/0) at 4.25 eV.", "At a charge of +2, it has 6 O at 2.47 Å. At a charge of 0, it has 6 O at 2.23 to 2.52 Å.", "No run was made at a negative charge, since the search stops where PBEsol shows no level of the defect's own for more electrons, so such a state isn't ruled out.", "HSE06 often makes so wide a gap too narrow, by a few tenths of an eV or, in the widest, by over 2 eV, so levels may lie further from one edge or both than is given, and one just inside the true gap may be missed."]}, "run_times": {"this_property": ["Our DFT code, r²SCAN single point (15 atoms, 4×4×4 k-mesh): 5 s on 4 vCPUs (Intel Xeon).", "Our DFT code, HSE06 single point with band energies (15 atoms, 3×3×3 k-mesh, bands at 1 k-point): 18 s on 16 vCPUs (AMD EPYC).", "Our DFT code, r²SCAN single point with band energies (15 atoms, 5×5×5 k-mesh, bands at 4 k-points): 10 s on 4 vCPUs (AMD EPYC).", "Our DFT code, r²SCAN DFPT Γ-point phonons, permittivity and Born charges with their ground state (15 atoms, 4×4×4 k-mesh, further k-points of its own for the field's response): 35 s on 16 vCPUs (Intel Xeon).", "pydefect, finite-size charge corrections, 9 runs: 2 to 3 s each on 4 vCPUs (AMD EPYC), summing to 26 s.", "Its runs, timed or not, include those on the perfect crystal, and the semilocal search for the defect's structures."]}}